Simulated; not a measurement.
{"formula": "ZrNi4In", "space_group": "F-43m", "property": "plasma frequency and Fermi velocity", "method": {"name": "r²SCAN", "program": "The DFT code and BoltzTraP2 26.3.1", "known_error": "In our tests on 28 metals, its plasma frequencies missed the measured ones by 13% in the median and were mostly too high, most of all in the magnets Fe and FeSn, at 1.7 and 2.6 times the measured."}, "notes": ["BoltzTraP2 interpolated the bands from 220 irreducible k-points. The sums over the Fermi surface are at 300 K, without spin–orbit coupling. The plasma frequency is Drude's, unscreened. All electrons are taken to have one mean free path λ, which isn't calculated. Correlations that make electrons heavier are left out.", "These are the figures of the magnetic order that is given, and can change much with that order."], "caution": "The crystal's structure or ground state is in some doubt; see the notes after the results.", "structure": {"cell": {"a": 6.862}, "sites": [["Zr", "4a", 0, 0, 0], ["Ni", "16e", 0.6248, 0.6248, 0.6248], ["In", "4c", 0.25, 0.25, 0.25]], "relaxed_in": "r²SCAN", "starting_structure": "a calculated one from the Materials Project"}, "values": {"plasma_frequency_eV": 3.13, "rms_fermi_velocity_1e5_m_per_s": 2.55, "resistivity_times_mean_free_path_1e-16_ohm_m2": 14.0, "spin_polarisation_of_current_percent": 13}, "ground_state": {"method": "r²SCAN", "program": "dft", "energy_above_hull_meV_per_atom": 0, "magnetic_order": "ferromagnetic", "kind_of_order_is_decided_in_this_method": false}, "notes_on_the_results": {"notes": ["The mean plasma frequency is 2.35 eV for the majority spin and 2.07 eV for the minority spin, which add in squares. In these sums the two spins have 0.49 and 0.28 states per eV and atom, with root-mean-square velocities of 2.40 and 2.79 × 10⁵ m/s. With one relaxation time, the current's spin polarisation is 13%, in favour of the majority spin.", "The remaining notes are on the crystal's structure and ground state.", "The magnetic order is undecided, since the lowest states are too close to rank with confidence. DFT often gives a metal weak moments that the real one lacks, so this one's may not be real."]}, "run_times": {"this_property": ["r²SCAN single point with band energies, 2 runs (6 atoms, 10×10×10 k-mesh, spin-polarised): 94 s (bands at 45 k-points) and 1.8 min (bands at 104 k-points) on 4 vCPUs (AMD EPYC).", "r²SCAN single point with band energies, 3 runs (6 atoms, 10×10×10 k-mesh, spin-polarised): from 16 s (bands at 220 k-points) to 18 s (bands at 320 k-points) on 16 vCPUs (AMD EPYC), summing to 52 s.", "BoltzTraP2, band interpolation and Boltzmann transport, 3 runs (6 atoms, 12 bands): from 8 s (45 irreducible k-points) to 10 s (220 irreducible k-points) on 4 vCPUs (AMD EPYC), summing to 26 s.", "Together these used 29 vCPU-minutes."]}}